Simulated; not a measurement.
{"title": "Dissociative adsorption, on bare Al(111): CCTBA dissociates at its Co–C bond", "sort": "dissociative adsorption", "process": "Steps of this sort occur in chemical vapour and atomic layer deposition. These molecules and this surface are one of many combinations that were calculated for comparison, and need not be a working process.", "equation": "CCTBA → CO* + C₁₁H₁₀Co₂O₅*", "notation": "A star marks what is bound to the surface.", "surface": "bare Al(111)", "molecules": ["CCTBA, dicobalt hexacarbonyl tert-butylacetylene"], "series": [{"series": "on several surfaces: CCTBA dissociates at its Co–C bond", "what_changes": "the surface", "here": "bare Al(111)"}], "method": {"slab": "The slab was cut from the bulk crystal, with 4 atomic layers. The lowest 2 are held at the bulk's places. The cell has r²SCAN+rVV10's own lattice constants. For this record DFT relaxed all but the 32 held atoms of the slab's 64 (Al₆₄), in a periodic cell of 11.28 by 11.28 Å at 120° (1.10 nm²) that is 30 Å high.", "dft": "Plane-wave PAW DFT in our DFT code, with a cutoff of 540 eV (around which the plane waves fade out), a 3×3 mesh of k-points centred on Γ, Gaussian smearing of 0.2 eV and a dipole correction. Each gas is one molecule in a box, at the same cutoff. Structures were converged on r²SCAN+rVV10's own forces, to 0.03 eV/Å unless a doubt says otherwise, by our optimiser, in which a learned potential only chooses the next point. Each energy is then a single point with a search for lower electronic states, magnetic ones included. The values in rev-vdW-DF2 and RPBE are such single points on r²SCAN+rVV10's structures, and not those methods' own minima or saddles. RPBE has no dispersion term, so can put a state that dispersion binds, as it does a large adsorbed molecule, far too high.", "search": "Paths were searched with the potential PET-MAD (PET-MAD-S 1.6, learned from r²SCAN without spin), with D3(BJ) added. From 2 choices of reacting atoms it relaxed 224 poses with the bonds half made, tried to climb from 32 of them to saddles, and drove the bonds from 20 other starts, and found 25 paths, repeats included. The choices were of these sorts: over one Al atom; with the molecule's Co brought to an Al atom bonded to nine Al, and its C to an Al atom bonded to nine Al. A second learned potential made 161 further searches for saddles and relaxed 200 poses of the adsorbed gas. 7 of the lowest paths were then tried in DFT. The record gives one that runs downhill from the gas if there is one, and otherwise the lowest, preferring those without side reactions. Each saddle has a negative curvature in DFT, and was followed down on both sides. A lower path, or another reaction altogether, may exist. Any barrier between the gas and the path's start wasn't searched for in DFT.", "zero_point_terms": "They are harmonic, from the vibrations of 10 atoms at and around the reacting bonds, with all the others held. Each is for r²SCAN+rVV10's own states, and needn't suit a method whose value is between others. None is given for a value whose free molecule isn't wholly among those atoms.", "warnings": "The optimiser's points go through the program's interface for dynamics, which can warn of a trajectory's energy whenever the search jumps to an unrelated structure. A real change of electronic state at a given structure shows against its single point, and is then listed as a doubt."}, "known_errors": ["This sort of step missed our check against measurements. Against 10 barriers from the gas to the dissociation of H₂, CH₄ and NH₃ on elemental metals, derived from experiments, r²SCAN+rVV10 was off by 0.34 eV on average (55% of their mean size), and too low in 9. Of 24 differences over 0.3 eV between those cases, r²SCAN+rVV10 had the right sign in 24, and was off by 0.26 eV (35%) on average. Most of the references are for a rigid face, where ours relaxes. That of H₂ on Ru is on the way in from the gas, where ours is a later saddle. No precursor was checked.", "In 97 random steps of this kind, searched with one potential, a second search with twice the tries found a path more than 0.1 eV lower, or one with no barrier, in 16, where barriers averaged 0.9 eV. Three slower ones hadn't ended, and neither search can find a mechanism that wasn't among its routes.", "On our structures, mostly of non-metals, VASP's single points repeated 133 of r²SCAN+rVV10's barriers to 0.008 eV on average (1% of their mean size), and 159 reaction energies to 0.012 eV (1%). A finer k-mesh moved such values by under 0.01 eV on average (under 1%), and by 0.17 eV at most.", "Energies are electronic ones, extrapolated to no smearing, with no zero-point, thermal or entropy terms and no spin–orbit coupling. They hold for this slab and coverage, and the slab's size wasn't varied for this case."], "reacting_bonds": {"site_and_mechanism": "with the molecule's Co brought to an Al atom bonded to nine Al, and its C to an Al atom bonded to nine Al", "bonds_to_break": ["Co71–C72"], "pairs_that_the_search_drew_together": ["Co71–Al51", "C72–Al52"]}, "outcome": "One saddle was found on the path.", "values": [{"quantity": "barrier", "definition": "The energy of the saddle less that of the adsorbed complex. The path itself starts 0.33 eV above the latter, and no barrier between those two was calculated.", "eV": {"r²SCAN+rVV10": 0.82, "rev-vdW-DF2": 0.64, "RPBE": 1.59}, "agreement": "The slab's 2 methods with dispersion span 0.18 eV, or 22% of r²SCAN+rVV10's value.", "zero_point_term_to_add_eV": {"r²SCAN+rVV10": -0.06}}, {"quantity": "saddle's energy from the gas", "definition": "The energy of the saddle less that of the reactants apart. It's negative where the saddle lies below the gas's level.", "eV": {"r²SCAN+rVV10": 0.06, "rev-vdW-DF2": -0.13, "RPBE": 1.87}, "agreement": "The slab's 2 methods with dispersion disagree on the sign, and span 0.19 eV. RPBE, without dispersion, has the same sign as r²SCAN+rVV10."}, {"quantity": "reverse barrier", "definition": "The energy of the saddle less that of the path's end.", "eV": {"r²SCAN+rVV10": 0.32, "rev-vdW-DF2": 0.32, "RPBE": 0.37}, "agreement": "The slab's 2 methods with dispersion span 0.00 eV, or 0% of r²SCAN+rVV10's value.", "zero_point_term_to_add_eV": {"r²SCAN+rVV10": -0.02}}, {"quantity": "largest rise", "definition": "Each method's own largest rise from one state to a later one, between the reactants and the products, among the states that it calculated. In r²SCAN+rVV10 it's from the adsorbed complex to the saddle.", "eV": {"r²SCAN+rVV10": 0.82, "rev-vdW-DF2": 0.64, "RPBE": 1.87}, "agreement": "The slab's 2 methods with dispersion span 0.18 eV, or 22% of r²SCAN+rVV10's value.", "zero_point_term_to_add_eV": {"r²SCAN+rVV10": -0.06}}, {"quantity": "adsorption energy", "definition": "The energy of the adsorbed complex less that of the reactants apart. It's negative where the gas binds, before it reacts. Places near the reacting sites were searched, and DFT also began from the lowest pose of a separate search over the whole face.", "eV": {"r²SCAN+rVV10": -0.76, "rev-vdW-DF2": -0.77, "RPBE": 0.29}, "agreement": "The slab's 2 methods with dispersion agree on the sign, and span 0.01 eV, or 1% of r²SCAN+rVV10's value. RPBE, without dispersion, has the opposite sign to r²SCAN+rVV10."}, {"quantity": "reaction energy", "definition": "The energy of the path's end less that of the reactants apart. It's negative where the step releases energy. The product is the minimum in which this path ends, and may not be the lowest.", "eV": {"r²SCAN+rVV10": -0.26, "rev-vdW-DF2": -0.45, "RPBE": 1.5}, "agreement": "The slab's 2 methods with dispersion agree on the sign, and span 0.19 eV, or 73% of r²SCAN+rVV10's value. RPBE, without dispersion, has the opposite sign to r²SCAN+rVV10."}, {"quantity": "reaction energy to the lowest product found", "definition": "The same equation's energy, to the lowest product of a separate search over sites and conformers, which a learned potential proposed and DFT relaxed. No path to that product was calculated. This case's series take this value. Its route or site, before it relaxed: with the molecule's Co brought to an Al atom bonded to nine Al, and its C to an Al atom bonded to nine Al. In it Co71 is bonded to C76, C74, C70, C69, Co78, Al60, Al59 and Al55; C72 is bonded to O73 and Al52.", "eV": {"r²SCAN+rVV10": -0.53, "rev-vdW-DF2": -0.75, "RPBE": 1.07}, "agreement": "The slab's 2 methods with dispersion agree on the sign, and span 0.22 eV, or 42% of r²SCAN+rVV10's value. RPBE, without dispersion, has the opposite sign to r²SCAN+rVV10."}], "notes": ["No rate is given, since the barrier or the vibrations that were calculated don't support one."], "states": {"about": "All of these are r²SCAN+rVV10's, unless a key names another method. An atom's number is its place in the cell, and a bonded neighbour is any atom within about 1.3 times the sum of the covalent radii, which at a saddle can be a mere contact. Energies count from the surface before the step, with any arriving gas far away. An imaginary wavenumber is from DFT's curvature along a direction that the optimiser's model gave, so its size is a lower limit. Stiff vibrations are the harmonic ones above 1300 cm⁻¹, of the atoms around the reacting bonds alone. Bader's charges are left out where their basins were doubtful, and on a slab with covalent bonds between like atoms, where their signs can mislead. Löwdin's are on another scale, and are too positive by the electrons that their orbitals miss, as their mean shows. Where a molecule has no bound empty level, its LUMO is a state of its box. The dipole is the whole cell's, and is positive where its positive end is on top.", "in_order": [{"state": "the surface before the step", "is": "a minimum", "bonded_neighbours_Å": {"Al51": "9 Al at 2.82 to 2.83", "Al52": "9 Al at 2.82 to 2.83"}, "loewdin_charges_e": {"Al51": 0.05, "Al52": 0.05, "mean of all atoms": 0.05}, "work_function_eV": 4.14, "dipole_e_Å": 0.0}, {"state": "the arriving gas", "is": "a molecule of Co₂C₁₂H₁₀O₆", "lengths_Å": {"Co71–C72": 1.78}, "stiff_vibrations_per_cm": [1537, 1620, 1656, 2080, 3228], "bonded_neighbours_Å": {"Co71": "C76 1.75, C72 1.78, C74 1.78, C70 1.94, C69 1.97, Co78 2.45", "C72": "O73 1.14, Co71 1.78"}, "bader_charges_e": {"Co71": 0.66, "C72": 1.01}, "loewdin_charges_e": {"Co71": 0.8, "C72": 0.14, "mean of all atoms": 0.05}, "homo_lumo_gap_eV": {"r²SCAN+rVV10": 2.75}}, {"state": "the adsorbed complex", "is": "a minimum off the path, the lowest that was found with the gas whole, which may lie at another site", "energy_eV": -0.76, "lengths_Å": {"Co71–C72": 1.78, "H94–Al55": 2.75, "H94–Al54": 2.88}, "stiff_vibrations_per_cm": [1539, 1604, 1643, 2086, 3130], "bonded_neighbours_Å": {"Al54": "9 Al at 2.81 to 2.84", "Al55": "9 Al at 2.80 to 2.84", "Co71": "C76 1.75, C74 1.78, C72 1.78, C70 1.94, C69 1.98, Co78 2.46", "C72": "O73 1.14, Co71 1.78", "H94": "C70 1.08"}, "loewdin_charges_e": {"Al54": 0.03, "Al55": 0.02, "Co71": 0.81, "C72": 0.14, "H94": 0.18, "mean of all atoms": 0.05}, "work_function_eV": 4.29, "dipole_e_Å": -0.1}, {"state": "the path's start", "is": "a minimum", "energy_eV": -0.42, "lengths_Å": {"Co71–C72": 2.05, "Co71–Al51": 2.73, "C72–Al52": 2.44}, "stiff_vibrations_per_cm": [1580, 1588, 1604, 3232], "bonded_neighbours_Å": {"Al51": "C72 2.12, Co71 2.73, 9 Al at 2.74 to 3.14", "Al52": "O73 1.79, C72 2.44, 9 Al at 2.71 to 3.14", "Co71": "C76 1.75, C74 1.78, C72 2.05, C81 2.05, C70 2.09, C69 2.20, Co78 2.47, Al51 2.73", "C72": "O73 1.35, Co71 2.05, Al56 2.06, Al51 2.12, Al52 2.44"}, "loewdin_charges_e": {"Al51": 0.13, "Al52": 0.38, "Co71": 0.83, "C72": -0.34, "mean of all atoms": 0.05}, "work_function_eV": 4.09, "dipole_e_Å": 0.01, "other_bonds_since_the_reactants": "Al51–C72, Al52–O73, Al56–C72, Al63–O82 and Co71–C81 formed"}, {"state": "the saddle", "is": "a saddle", "energy_eV": 0.06, "lengths_Å": {"Co71–C72": 3.02, "Co71–Al51": 2.5, "C72–Al52": 2.19}, "imaginary_wavenumber_per_cm": 57, "stiff_vibrations_per_cm": [1567, 1599, 1606, 3235], "bonded_neighbours_Å": {"Al51": "C72 2.00, Co71 2.50, Al50 2.70, Al62 2.80, Al55 2.87, Al63 3.07, Al56 3.14", "Al52": "O73 1.84, C72 2.19, 8 Al at 2.71 to 3.08", "Co71": "C76 1.74, C74 1.75, C81 1.97, C70 2.06, C69 2.18, Co78 2.41, Al51 2.50", "C72": "O73 1.32, Al51 2.00, Al56 2.02, Al52 2.19"}, "loewdin_charges_e": {"Al51": 0.15, "Al52": 0.37, "Co71": 0.79, "C72": -0.28, "mean of all atoms": 0.05}, "work_function_eV": 4.28, "dipole_e_Å": -0.11, "other_bonds_since_the_reactants": "Al51–C72, Al52–O73, Al56–C72, Al63–O82 and Co71–C81 formed, and Al34–Al51, Al35–Al51, Al39–Al51 and Al51–Al52 parted"}, {"state": "the path's end", "is": "a minimum", "energy_eV": -0.26, "lengths_Å": {"Co71–C72": 3.89, "Co71–Al51": 2.48, "C72–Al52": 2.12}, "stiff_vibrations_per_cm": [1550, 1585, 1603, 3199], "bonded_neighbours_Å": {"Al51": "C72 1.98, Co71 2.48, Al50 2.69, Al62 2.75, Al55 2.84", "Al52": "O73 1.84, C72 2.12, 8 Al at 2.72 to 2.96", "Co71": "C74 1.76, C76 1.76, C81 1.84, C70 2.20, Al51 2.48, Al62 2.66, Co78 2.53", "C72": "O73 1.34, Al51 1.98, Al56 2.00, Al52 2.12"}, "loewdin_charges_e": {"Al51": 0.23, "Al52": 0.43, "Co71": 0.74, "C72": -0.33, "mean of all atoms": 0.05}, "work_function_eV": 4.05, "dipole_e_Å": 0.02, "other_bonds_since_the_reactants": "Al51–C72, Al52–O73, Al56–C72, Al62–Co71, Al63–O82 and Co71–C81 formed, and Al34–Al51, Al35–Al51, Al39–Al51, Al51–Al52 and C69–Co71 parted"}]}, "structures": {"about": "Positions in Å of the reacting groups and the atoms that hold them, with the vacuum along +z. The slab is periodic in its plane, so two bonded atoms may be printed a cell apart. The minima and saddles are r²SCAN+rVV10's.", "the path's start": "Al51 2.91 1.53 13.16; Al52 1.25 4.18 12.89; Al56 4.32 4.02 13.06; Al62 1.42 -0.83 12.84; Al63 -0.01 1.61 13.07; C65 5.38 4.51 17.39; C66 3.87 4.70 17.60; C67 3.62 5.11 19.07; C68 3.37 5.81 16.68; C69 3.15 3.39 17.43; C70 3.13 2.17 17.93; Co71 3.10 1.85 15.86; C72 2.95 3.26 14.38; O73 1.88 4.07 14.56; C74 2.87 0.10 16.07; O75 2.71 -1.01 16.29; C76 4.85 1.74 15.84; O77 5.97 1.56 16.00; Co78 1.35 2.68 17.41; C79 0.40 4.13 17.18; O80 -0.26 5.06 17.04; C81 1.05 1.97 15.83; O82 0.18 1.71 15.04; C83 0.40 1.61 18.43; O84 -0.23 0.95 19.12; H85 5.90 5.43 17.64; H86 5.59 4.28 16.34; H87 5.78 3.71 18.01; H88 3.99 4.35 19.76; H89 4.13 6.05 19.27; H90 2.55 5.25 19.25; H91 3.58 5.57 15.64; H92 2.30 5.97 16.78; H93 3.89 6.74 16.93; H94 3.61 1.53 18.65", "the saddle": "Al51 2.98 1.32 13.75; Al52 1.27 4.16 12.93; Al56 4.35 4.04 12.98; Al62 1.42 -0.82 12.84; Al63 -0.02 1.59 13.10; C65 5.55 3.30 17.86; C66 4.11 3.83 17.91; C67 3.82 4.37 19.32; C68 3.97 4.97 16.90; C69 3.13 2.72 17.70; C70 2.74 1.58 18.25; Co71 2.79 1.13 16.24; C72 2.87 3.28 14.14; O73 1.91 4.02 14.64; C74 2.32 -0.56 16.32; O75 2.04 -1.67 16.41; C76 4.50 0.85 16.02; O77 5.61 0.54 15.98; Co78 1.22 2.48 17.46; C79 0.63 4.10 17.14; O80 0.18 5.14 16.96; C81 0.96 1.74 15.87; O82 0.08 1.66 15.02; C83 -0.09 1.76 18.39; O84 -0.94 1.32 19.01; H85 6.24 4.08 18.19; H86 5.83 3.02 16.84; H87 5.68 2.43 18.51; H88 3.95 3.58 20.07; H89 4.50 5.19 19.55; H90 2.79 4.74 19.38; H91 4.19 4.62 15.89; H92 2.97 5.39 16.91; H93 4.68 5.77 17.15; H94 2.95 0.92 19.07", "the path's end": "Al51 3.08 1.18 13.99; Al52 1.32 4.17 13.02; Al56 4.28 4.03 12.92; Al62 1.45 -0.88 13.20; Al63 -0.08 1.64 12.97; C65 5.10 0.96 19.01; C66 4.08 1.94 18.40; C67 3.71 3.02 19.42; C68 4.68 2.61 17.15; C69 2.86 1.19 17.99; C70 2.31 0.00 17.89; Co71 2.03 -0.25 15.72; C72 2.88 3.15 14.04; O73 1.93 3.81 14.72; C74 1.10 -1.72 15.93; O75 0.53 -2.70 16.16; C76 3.73 -0.69 15.79; O77 4.81 -1.06 15.98; Co78 1.10 1.38 17.41; C79 0.89 3.14 17.42; O80 0.72 4.26 17.50; C81 0.79 1.11 15.60; O82 -0.03 1.67 14.87; C83 -0.52 0.81 17.85; O84 -1.54 0.45 18.21; H85 6.00 1.50 19.30; H86 5.38 0.19 18.29; H87 4.69 0.48 19.90; H88 3.23 2.58 20.30; H89 4.61 3.54 19.74; H90 3.03 3.75 18.98; H91 5.01 1.87 16.42; H92 3.96 3.27 16.67; H93 5.55 3.20 17.45; H94 2.39 -0.96 18.39"}, "run_times": ["search for the step's paths with the learned potential PET-MAD and D3(BJ) (94 atoms): 3,294 s on 16 vCPUs (Intel Xeon).", "first guesses at the step's saddles with the learned potential PET-MAD and D3(BJ) (94 atoms): 364 s on 16 vCPUs (Intel Xeon).", "searches for saddles and their ends with a learned potential, and not DFT, 3 runs (94 atoms): 44 to 541 s each on one shared H100.", "turning groups about their bonds, with no energies: 3 s on 4 vCPUs (AMD EPYC).", "relaxations with a learned potential, and not DFT, 2 runs (94 atoms): 31 to 65 s each on one shared H100.", "checks of the proposed structures with the learned potential PET-MAD and D3(BJ), 2 runs (94 atoms): 29 to 173 s each on 8 vCPUs (AMD EPYC, Intel Xeon).", "r²SCAN+rVV10 relaxation in our DFT code, with the learned potential PET-MAD choosing the steps, 10 runs (64 to 94 atoms): 90 to 1,010 s each on 16 vCPUs (AMD EPYC, AMD EPYC 9755, Intel Xeon).", "r²SCAN+rVV10 single point in our DFT code, with a search for lower electronic states, 13 runs (64 to 94 atoms): 262 to 638 s each on 16 vCPUs (AMD EPYC, AMD EPYC 9755, Intel Xeon, Intel Xeon Platinum 8488C).", "r²SCAN+rVV10 relaxation of a molecule in our DFT code, with the learned potential PET-MAD choosing the steps (30 atoms): 80 s on 16 vCPUs (AMD EPYC).", "r²SCAN+rVV10 single point of a molecule in our DFT code, with a search for lower electronic states (30 atoms): 122 s on 16 vCPUs (AMD EPYC).", "r²SCAN+rVV10 search for saddles and their ends in our DFT code, with the learned potential PET-MAD choosing the steps (94 atoms): 7,502 s on 16 vCPUs (Intel Xeon).", "search for the lowest product with the learned potential PET-MAD and D3(BJ) (94 atoms): 601 s on 16 vCPUs (AMD EPYC).", "rev-vdW-DF2 single point in our DFT code, with a search for lower electronic states, 2 runs (64 to 94 atoms): 114 to 199 s each on 16 vCPUs (Intel Xeon).", "RPBE single point in our DFT code, with a search for lower electronic states, 2 runs (64 to 94 atoms): 162 to 360 s each on 16 vCPUs (Intel Xeon).", "rev-vdW-DF2 single point of a molecule in our DFT code, with a search for lower electronic states (30 atoms): 30 s on 16 vCPUs (AMD EPYC).", "RPBE single point of a molecule in our DFT code, with a search for lower electronic states (30 atoms): 107 s on 16 vCPUs (Intel Xeon).", "rev-vdW-DF2 single points on 4 structures in our DFT code, with a search for lower electronic states (94 atoms): 1,073 s on 16 vCPUs (AMD EPYC 9755).", "RPBE single points on 4 structures in our DFT code, with a search for lower electronic states (94 atoms): 855 s on 16 vCPUs (AMD EPYC 9755).", "r²SCAN+rVV10 force constants by finite differences in our DFT code, 6 runs (30 to 94 atoms): 328 to 2,515 s each on 16 vCPUs (AMD EPYC, AMD EPYC 9755, Intel Xeon).", "search for paths from the adsorbed complex with the learned potential PET-MAD and D3(BJ) (94 atoms): 3,071 s on 8 vCPUs (AMD EPYC 9755).", "r²SCAN+rVV10 search for a saddle in our DFT code, with the learned potential PET-MAD choosing the steps, 2 runs (94 atoms): 615 to 748 s each on 16 vCPUs (AMD EPYC 9755)."]}